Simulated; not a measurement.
{"formula": "Ra2NiNpO6", "space_group": "Fm-3m", "property": "relaxed structure and formation energy", "method": {"name": "r²SCAN+U (U = 2.4 eV on Ni and 1 eV on Np)", "program": "dft", "known_error": "On 18 oxides and halides of Np and Pu in our tests, each left out of the fit of its elements' energies, it missed measured formation enthalpies by 0.04 eV per atom on average, but, partly against estimated enthalpies, it put some halides 0.05 to 0.27 too low."}, "notes": ["DFT took every step of the relaxation. No distortion of lower symmetry was looked for, except any that an order of spins or orbitals brings, so the crystal may be unstable against one.", "The values with spin–orbit coupling rest on a further run, with no atom moved and the spins started along c. All the others leave it out.", "The hull is built from a list of measured and predicted phases of these elements, in the same method. Most of those were relaxed by a learned potential and then loosely by DFT, which in a few left the potential's cell as it was.", "The energies of the metals with a U, and of O₂, F₂ and Cl₂, each have a shift that is fitted to measured formation enthalpies.", "The formation energy is relative to bcc Ra, Ni's fitted energy, Np's fitted energy and O₂'s fitted energy.", "Our list of phases has no other structure of this formula, so none was compared.", "Nearly all the compounds of Ra from which the hull is built are copies of like elements' compounds, so a missing competing phase is likelier than usual.", "The moments on neptunium are the spins alone, without the orbital moment, which opposes the spin and is usually as large or larger. The real moments on neptunium, and their order, may be quite different, or they may vanish.", "Radium and neptunium have no stable isotopes, so this crystal is radioactive.", "The formation energy isn't corrected for spin–orbit coupling.", "In our tests on oxides, the gap in r²SCAN with a U missed measured ones by 0.5 eV on average, and was about as often too wide as too narrow.", "With spin–orbit coupling a gap in r²SCAN+U is usually too narrow, so it needn't be nearer the real one than the gap without.", "r²SCAN+U can choose the wrong magnetic order, or give one to a crystal that really has none."], "caution": "Some of these results are doubtful; see the notes after them.", "values": {"formation_energy_eV_per_atom": -2.778, "energy_above_hull_meV_per_atom": 0, "band_gap_eV": 2.35, "gap_is_direct": true, "least_direct_gap_eV": 2.35, "density_g_per_cm3": 9.38, "volume_Å3_per_atom": 14.94, "magnetic_order": "ferromagnetic", "kind_of_order_is_decided_in_this_method": true, "net_moment_μB_per_formula_unit": 3.0, "band_gap_with_spin_orbit_eV": 2.06, "dimensions_of_bonding": 3, "is_polar": false, "nearest_neighbours_Å": {"Np–O": 2.08, "Ni–O": 2.13, "Ra–O": 2.98}, "neighbours": {"Ra": "12 O at 2.98 Å [RaO₁₂ cuboctahedron]", "Ni": "6 O at 2.13 Å [NiO₆ octahedron]", "Np": "6 O at 2.08 Å [NpO₆ octahedron]", "O": "1 Np at 2.08 Å, 1 Ni at 2.13 Å and 4 Ra at 2.98 Å"}, "shortest_distances_of_other_pairs_Å": {"Ra–Ni": 3.65, "Ra–Np": 3.65}, "lowest_mixture_of_other_formulas": [{"formula": "Ra2NpO5", "space_group": "C2/c", "share_of_atoms": 0.8, "formation_energy_eV_per_atom": -3.126, "structure_is_by_analogy": true}, {"formula": "NiO", "space_group": "Fm-3m", "share_of_atoms": 0.2, "formation_energy_eV_per_atom": -1.234, "structure_is_from": "the Materials Project"}], "energy_above_that_mixture_meV_per_atom": -30}, "structure": {"cell": {"a": 8.423}, "sites": [["Ra", "8c", 0.25, 0.25, 0.25], ["Ni", "4a", 0, 0, 0], ["Np", "4b", 0.5, 0.5, 0.5], ["O", "24e", 0.2532, 0, 0]], "relaxed_in": "r²SCAN+U (U = 2.4 eV on Ni and 1 eV on Np)", "before_relaxation": {"source": "a guess, made by putting other elements into another crystal's structure, with its cell estimated from like compounds, by learned potentials and a fit to DFT's volumes", "space_group": "Fm-3m", "cell": {"a": 8.413}, "sites": [["Ra", "8c", 0.25, 0.25, 0.25], ["Ni", "4a", 0, 0, 0], ["Np", "4b", 0.5, 0.5, 0.5], ["O", "24e", 0.2507, 0, 0]]}}, "notes_on_the_results": {"notes": ["Through its 12 O, Ra shares faces with 6 Ra, 4 Ni and 4 Np, and corners with 12 Ra. Through its 6 O, Ni shares faces with 8 Ra, and corners with 6 Np. Through its 6 O, Np shares faces with 8 Ra, and corners with 6 Ni.", "The relaxed crystal is itself among the listed phases, one built by analogy with a form of Ba₂NiUO₆.", "Occupations of the d and f shells' natural orbitals, out of 1 for each spin, with U = 2.4 eV on Ni and 1 eV on Np: Ni, majority 1.00 × 3, 0.99 × 2 and minority 0.99 × 3, 0.15 × 2; Np, majority 1.00, 0.39 × 3, 0.14 × 3 and minority 0.23 × 3, 0.14 × 3, 0.00. These 5f orbitals are found without spin–orbit coupling, which would mix them, so the real states are combinations of them.", "The electrons with a U may settle in several states, and this is the lowest that a search found in this cell.", "The band gap is direct, at L. Both edges of the gap belong to the majority spin."]}, "run_times": {"relaxation_and_ground_state": ["r²SCAN+U single point, 12 runs: from 7 s (10 atoms, 4×4×4 k-mesh, light settings) to 66 s (40 atoms, 16 k-points, spin-polarised, light settings) on 4 vCPUs (Intel Xeon), summing to 5.4 min.", "r²SCAN+U single point (20 atoms, 150 k-points, spin-polarised): 13 s on 16 vCPUs (AMD EPYC).", "r²SCAN+U search for the lowest filling of the orbitals, 2 runs (10 atoms, 16 k-points, spin-polarised, light settings): 8 to 56 s each on 4 vCPUs (Intel Xeon).", "r²SCAN+U relaxation (10 atoms, 4×4×4 k-mesh, spin-polarised, 5 steps): 58 s on 4 vCPUs (Intel Xeon).", "r²SCAN+U relaxation (20 atoms, 150 k-points, spin-polarised, 5 steps): 58 s on 16 vCPUs (Intel Xeon).", "r²SCAN+U single point with band energies, 4 runs (10 atoms, spin-polarised): from 20 s (4×4×4 k-mesh, bands at 15 k-points) to 40 s (7×7×7 k-mesh, bands at 36 k-points) on 4 vCPUs (Intel Xeon), summing to 2.1 min.", "r²SCAN+U+SOC single point with band energies (10 atoms, 4×4×4 k-mesh, bands at 15 k-points): 1.7 min on 4 vCPUs (Intel Xeon).", "r²SCAN+U+SOC single point with band energies (10 atoms, 4×4×4 k-mesh, with a search for the band edges over many further k-points): 91 s on 16 vCPUs (Intel Xeon).", "Together these used 88 vCPU-minutes."]}}